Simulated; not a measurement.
{"formula": "Nd2CuO4", "space_group": "Cmce", "property": "magnetic ground state among collinear orders", "method": {"name": "r²SCAN+U (U = 3 eV on Cu)", "program": "our DFT code", "known_error": "It can choose the wrong order, or give one to a crystal that really has none, and on three antiferromagnets of divalent Cu in our tests, r²SCAN with a U made the strongest coupling 1.3 to 1.9 times the measured one. Its competing phases and elements may have used any of our builds. Put on one zero, their energies agreed within 0.13 meV per atom in nine of ten, but about one magnetic run in fifty ended in another state."}, "notes": ["The moments are spins alone, and a site's is that within a sphere whose radius is about 0.4 of its atom's shortest bond.", "A real form can lie above another if it is made at high pressure or temperature. DFT can also misrank two forms, as r²SCAN puts rutile above anatase, and hcp Co above bcc.", "Nd is calculated as trivalent, with its 4f electrons held in the core, so their moment and levels are left out. Its PAW file is pslibrary's, regenerated with an added f projector that was set by agreement with VASP.", "In our tests on ten oxides and oxychlorides of divalent Cu, the gap in r²SCAN with a U missed measured ones by 0.4 eV on average, and was from 1.0 too narrow to 0.4 too wide."], "caution": "Some of these results are doubtful; see the notes after them.", "values": {"magnetic_order_without_4f_moments": "antiferromagnetic", "kind_of_order_is_decided_in_this_method": true, "net_moment_without_4f_moments_μB_per_formula_unit": 0.0, "site_moments_without_4f_moments_μB": {"Cu": [0.61, -0.61]}, "list_of_orders": [{"order": "spins opposed in all of the Cu–Cu pairs at 3.81 Å, none at 5.51 Å and all at 6.89 Å", "energy_meV_per_magnetic_atom": -178}, {"order": "the ground state's order (spins opposed in all of the Cu–Cu pairs at 3.81 Å, none at 5.51 Å and none at 6.89 Å)", "energy_meV_per_magnetic_atom": -178}, {"order": "spins opposed in half of the Cu–Cu pairs at 3.81 Å, none at 5.51 Å and half at 6.89 Å", "energy_meV_per_magnetic_atom": -105}, {"order": "spins opposed in half of the Cu–Cu pairs at 3.81 Å, all at 5.51 Å and all at 6.89 Å", "energy_meV_per_magnetic_atom": -102}, {"order": "parallel spins", "energy_meV_per_magnetic_atom": 0}]}, "structure": {"cell": {"a": 5.244, "b": 12.771, "c": 5.489}, "sites": [["Nd", "8f", 0, 0.1385, 0.4847], ["Cu", "4a", 0, 0, 0], ["O", "8e", 0.25, 0.4849, 0.25], ["O", "8f", 0, 0.1853, 0.0653]], "relaxed_in": "r²SCAN+U (U = 3 eV on Cu)", "starting_structure": "a calculated one from the Materials Project"}, "ground_state": {"method": "r²SCAN+U", "program": "our DFT code", "energy_above_hull_meV_per_atom": 43}, "notes_on_the_results": {"notes": ["By their coarse meshes of k-points, the list's energies can be several meV off.", "The crystal lies 43 meV per atom above another structure of this formula, a measured one (COD 2101454) in space group I4/mmm.", "Spins are opposed in all of the Cu–Cu pairs at 3.80 Å and in none at 5.24 Å. The spins form alternating (001) layers, 2.7 Å apart. The pairs that O bridges at over 140° are Cu–O–Cu at 3.80 Å (168°), all opposed.", "This is the lowest state found from nine collinear starts. The list's distances and energies, per Cu, are from rougher runs with fewer k-points, on the structure relaxed from parallel spins. With the two compared states relaxed and with the full k-points, this state lies 181 meV per Cu below parallel spins. The list leaves out further states, from −102 up. In the list, the state at 0 is a metal.", "The electrons with a U may settle in several states, and this is the lowest that a search found in this cell."]}}